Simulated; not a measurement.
{"formula": "Y4Cu3Zn", "space_group": "Pmmm", "property": "relaxed structure and formation energy", "method": {"name": "r²SCAN", "program": "dft", "known_error": "On alloys and other crystals with few anions or none in our tests, it missed measured formation enthalpies by 0.05 eV per atom and volumes by 1.5% on average. Its competing phases and elements may have used any of our builds. Put on one zero, their energies agreed within 0.13 meV per atom in nine of ten, but about one magnetic run in fifty ended in another state."}, "notes": ["A learned potential took the relaxation's first steps, and DFT finished it. No distortion of lower symmetry was looked for, except any that an order of spins or orbitals brings, so the crystal may be unstable against one.", "The hull is built from a list of measured and predicted phases of these elements, in the same method. Most of those were relaxed by a learned potential and then loosely by DFT, which in a few left the potential's cell as it was.", "In our tests the cohesive energies of 22 transition metals missed by 0.4 eV per atom on average, and a compound carries its elements' errors in proportion.", "The states at the Fermi level are averaged over about 0.1 eV.", "A label such as Y1 counts that element's sites, in the structure's order.", "The formation energy is relative to hcp Y (ferromagnetic in r²SCAN, unlike the real metal; the moments lower that metal by about 40 meV per Y atom), fcc Cu and hcp Zn.", "Our list of phases has no other structure of this formula, so none was compared."], "values": {"formation_energy_eV_per_atom": -0.26, "energy_above_hull_meV_per_atom": 18, "cohesive_energy_eV_per_atom": 3.96, "band_gap_eV": 0.0, "states_at_fermi_level_per_eV_per_atom": 0.55, "unenhanced_sommerfeld_coefficient_mJ_per_K2_per_mol_of_atoms": 1.3, "density_g_per_cm3": 5.99, "volume_Å3_per_atom": 21.2, "magnetic_order": "none", "dimensions_of_bonding": 3, "is_polar": false, "nearest_neighbours_Å": {"Y–Cu": 2.98, "Y–Zn": 3.02}, "neighbours": {"Y1": "8 Cu (4 at 3.02 and 4 at 3.04 Å) and 6 Y (4 at 3.45 and 2 at 3.50 Å)", "Y2": "4 Cu at 3.00 Å, 4 Zn at 3.02 Å and 6 Y (2 at 3.50 and 4 at 3.52 Å)", "Y3": "6 Cu (2 at 2.98 and 4 at 3.02 Å), 2 Zn at 3.06 Å and 6 Y (2 at 3.45, 2 at 3.50 and 2 at 3.52 Å)", "Cu1": "8 Y (4 at 2.98 and 4 at 3.02 Å) and 6 Cu at 3.50 Å", "Cu2": "8 Y (2 at 3.00, 4 at 3.02 and 2 at 3.04 Å), 2 Zn at 3.46 Å and 4 Cu at 3.50 Å", "Zn": "8 Y (4 at 3.02 and 4 at 3.06 Å)"}, "shortest_distances_of_other_pairs_Å": {"Zn–Zn": 3.5}, "lowest_mixture_of_other_formulas": [{"formula": "YCu", "space_group": "Pnma", "share_of_atoms": 0.75, "formation_energy_eV_per_atom": -0.242, "structure_is_from": "the Materials Project"}, {"formula": "YZn", "space_group": "Pm-3m", "share_of_atoms": 0.25, "formation_energy_eV_per_atom": -0.385, "structure_is_from": "the Materials Project"}], "energy_above_that_mixture_meV_per_atom": 18}, "structure": {"cell": {"a": 3.498, "b": 4.928, "c": 9.84}, "sites": [["Y", "1a", 0, 0, 0], ["Y", "1c", 0, 0, 0.5], ["Y", "2r", 0, 0.5, 0.245], ["Cu", "1f", 0.5, 0.5, 0], ["Cu", "2s", 0.5, 0, 0.2526], ["Zn", "1h", 0.5, 0.5, 0.5]], "relaxed_in": "r²SCAN", "before_relaxation": {"source": "a calculated one from the Alexandria database", "space_group": "Pmmm", "cell": {"a": 3.499, "b": 4.97, "c": 9.922}, "sites": [["Y", "1a", 0, 0, 0], ["Y", "1c", 0, 0, 0.5], ["Y", "2r", 0, 0.5, 0.2453], ["Cu", "1f", 0.5, 0.5, 0], ["Cu", "2s", 0.5, 0, 0.2519], ["Zn", "1h", 0.5, 0.5, 0.5]]}}, "notes_on_the_results": {"notes": ["The relaxed crystal is itself among the listed phases, one from Alexandria.", "No lower state came from starting with parallel or opposed spins."]}, "run_times": {"relaxation_and_ground_state": ["The learned potential PET-MAD, first guess at the structure, which DFT may not use (8 atoms): 17 s on 4 vCPUs (AMD EPYC).", "r²SCAN single point, 10 runs (8 atoms): from 9 s (180 k-points, light settings) to 21 s (512 k-points) on 4 vCPUs (AMD EPYC), summing to 2.4 min.", "r²SCAN single point, 2 runs (16 atoms, 96 k-points, spin-polarised, light settings): 10 to 13 s each on 16 vCPUs (AMD EPYC).", "r²SCAN relaxation (8 atoms, 216 k-points, 4 steps): 9 s on 16 vCPUs (AMD EPYC).", "r²SCAN single point with band energies (8 atoms, 252 k-points, bands at 236 k-points): 8 s on 16 vCPUs (AMD EPYC).", "Together these used 21 vCPU-minutes."]}}